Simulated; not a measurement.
{"material": "amorphous Zr₁O₁.₄₅N₀.₃₆ on monolayer MoTe₂", "family": "amorphous insulators on monolayer channels", "design": {"channel": "MoTe2", "host": "Zr", "guest": null, "share": 0.5, "nitrogen": 0.2}, "what": "one periodic stack of amorphous Zr₁O₁.₄₅N₀.₃₆ and monolayer MoTe₂, with two interfaces", "formula": "Mo12Zr49H8N18O75Te24", "method": "A stack is periodic, with one perfect trigonal prismatic sheet of 12 formula units between the two faces of a film of the insulator. The film was melted and quenched alone by the learned potential PET-MAD, with every mass set to 25 u, and four hydrogens on each face, which extra anions balance (two H₂O in an oxide). Restraints kept it within 21 Å, the anions apart, and each hydrogen on an anion near its face. That potential, with D3's dispersion, laid the sheet on the film and set the stack's height. Then r²SCAN+rVV10 relaxed its atoms for up to about eight steps at Γ, and r²SCAN at one other k-point lined up the sheet and the film's middle by the potentials at their atoms. The insulator's edges are medians over 6 cells of the glass alone, which PET-MAD quenched and r²SCAN relaxed. They are from PBE0 with 1/ε∞ of exact exchange, in one snapshot of PET-MAD's zero-point and 300 K vibrations. The sheet is cut from the 2H crystal, as r²SCAN+rVV10 relaxes that. Its edges are the free sheet's in HSE06, each moved as spin–orbit coupling moves r²SCAN's. The code is our DFT code, but for the crystal, the spin–orbit shifts and the glass's ε∞, which are VASP's.", "check_against_measurements": {"summary": "This method failed its check, against 20 barriers for holes by photoemission on MoS₂ and WS₂ of one or more layers. A change of insulator was 1.31 eV off (root mean square), where 0.5 was allowed and predicting no change gives 1.28. The values were 1.0 eV off, and the worst, one each of TiO₂ and ZnO, 2.5 eV. Three changes of channel on silica were 0.95 eV off, against 0.57. Six conduction edges by internal photoemission were from 0.4 eV too low to 1.4 eV too high. These figures are from before hydrogen was tethered to the anions in the melt. The channel's gap, which the barrier for electrons subtracts, is unchecked, as are the density, the permittivity and the bonds.", "properties": {}}, "caveats": ["The barriers rest on the dipoles of the film's faces, which the potential and the assumed amount of hydrogen set, and the standard errors leave that out. The potential feels no long-range field, and nothing keeps a film unpolarised. So a stack's barriers are for the film's middle, between faces whose own can differ by 2 eV. An insulator that is grown on a sheet may meet it quite differently, and its screening of the sheet's gap isn't included.", "A stack has a gap if r²SCAN gives it over 0.3 eV at its one k-point. The others are averaged in, and the mean is unsound if they are the majority.", "By our own rule, a cell is partly crystallised if its cations' strongest Bragg peak is over half a perfect crystal's. Glassy ones have 0.15 to 0.4 of it, and some lie between.", "The hybrid's gaps of these glasses can miss those of real films by about 2 eV either way. Silica's is 9.9 eV against a measured 8.9 (Afanas'ev and Stesmans, 2000).", "The quick quench leaves defects in some films, such as molecules of water, or silicon with under four anions."], "this_stack": {"electron_barrier_ev": 0.883, "hole_barrier_ev": 1.883, "r2scan_gap_at_one_k_point_ev": 1.489}, "mean_of_all_stacks": {"electron_barrier_ev": 1.17, "hole_barrier_ev": 1.595, "percent_with_a_gap": 100.0}, "partly_crystallised": false, "strongest_bragg_peak_of_the_cations": 0.261, "closest_pair_across_without_hydrogen": {"atoms": "Te–O", "angstrom": 3.17}, "hydrogens_on_no_anion": 0, "oxygens_with_two_or_more_hydrogens": 0, "quench_ps": 14.4, "structure_from_learned_potential": {"lattice_angstrom": [[12.271, 0.0, 0.0], [-6.135, 10.627, 0.0], [0.0, 0.0, 25.201]], "sites_fractional": [["Mo", 0.1568, 0.6611, 0.0724], ["Te", 0.8252, 0.3285, 0.0001], ["Te", 0.8224, 0.3294, 0.1421], ["Mo", 0.3234, 0.9947, 0.0713], ["Te", 0.9915, 0.6628, 0.0006], ["Te", 0.9893, 0.6615, 0.1429], ["Mo", 0.1584, 0.1623, 0.0722], ["Te", 0.8233, 0.829, 0.0008], ["Te", 0.8238, 0.8293, 0.1438], ["Mo", 0.3224, 0.4943, 0.0737], ["Te", 0.9911, 0.1617, 0.0014], ["Te", 0.9911, 0.1617, 0.1436], ["Mo", 0.4908, 0.829, 0.0729], ["Te", 0.1575, 0.4947, 0.0013], ["Te", 0.1567, 0.4958, 0.1448], ["Mo", 0.4906, 0.3317, 0.0702], ["Te", 0.1571, 0.9953, 0.0003], ["Te", 0.1579, 0.9952, 0.1432], ["Mo", 0.6576, 0.6626, 0.0724], ["Te", 0.322, 0.3298, 0.0003], ["Te", 0.325, 0.3281, 0.1436], ["Mo", 0.8235, 0.9956, 0.0723], ["Te", 0.4881, 0.66, 0.0028], ["Te", 0.4917, 0.6625, 0.1442], ["Mo", 0.6577, 0.1614, 0.0707], ["Te", 0.3236, 0.8264, 0.0012], ["Te", 0.3232, 0.8287, 0.1431], ["Mo", 0.8234, 0.496, 0.0709], ["Te", 0.4905, 0.1617, 0.9998], ["Te", 0.4913, 0.166, 0.1397], ["Mo", 0.9905, 0.8293, 0.072], ["Te", 0.6578, 0.498, 0.9994], ["Te", 0.6569, 0.4951, 0.1425], ["Mo", 0.9914, 0.3291, 0.0726], ["Te", 0.6568, 0.993, 0.0002], ["Te", 0.6578, 0.997, 0.1435], ["O", 0.2868, 0.4984, 0.5028], ["N", 0.7869, 0.0606, 0.7553], ["O", 0.8954, 0.1312, 0.8776], ["O", 0.8435, 0.8734, 0.5126], ["Zr", 0.8001, 0.8818, 0.5977], ["O", 0.4717, 0.0158, 0.7668], ["Zr", 0.9259, 0.437, 0.6483], ["O", 0.2446, 0.7497, 0.304], ["O", 0.3919, 0.8663, 0.8706], ["O", 0.8321, 0.4606, 0.5825], ["O", 0.9927, 0.3854, 0.5752], ["O", 0.2466, 0.4357, 0.2752], ["N", 0.017, 0.6725, 0.6331], ["Zr", 0.1931, 0.6812, 0.6394], ["Zr", 0.5882, 0.4942, 0.4869], ["Zr", 0.2856, 0.5985, 0.3057], ["Zr", 0.3654, 0.989, 0.8303], ["O", 0.6233, 0.3209, 0.4987], ["Zr", 0.3763, 0.2432, 0.6594], ["O", 0.9823, 0.4833, 0.7967], ["Zr", 0.0917, 0.8805, 0.6173], ["O", 0.5964, 0.6075, 0.2932], ["O", 0.5611, 0.1336, 0.569], ["O", 0.3362, 0.3034, 0.3511], ["O", 0.4339, 0.1074, 0.6705], ["O", 0.4498, 0.1666, 0.8548], ["Zr", 0.8732, 0.6362, 0.5577], ["O", 0.2116, 0.0692, 0.6454], ["O", 0.6085, 0.7281, 0.5886], ["O", 0.4979, 0.882, 0.5764], ["O", 0.8232, 0.1988, 0.3948], ["O", 0.1805, 0.3341, 0.584], ["Zr", 0.2517, 0.1523, 0.4085], ["Zr", 0.9337, 0.1066, 0.804], ["Zr", 0.9794, 0.1829, 0.4337], ["Zr", 0.9713, 0.9558, 0.3568], ["O", 0.2367, 0.1238, 0.5], ["O", 0.6353, 0.9633, 0.3149], ["O", 0.824, 0.9227, 0.304], ["Zr", 0.0498, 0.0715, 0.6736], ["O", 0.0774, 0.6086, 0.4777], ["O", 0.3139, 0.7077, 0.7722], ["O", 0.0869, 0.3042, 0.7934], ["O", 0.367, 0.3538, 0.8299], ["Zr", 0.6073, 0.2013, 0.7082], ["Zr", 0.0256, 0.8937, 0.7794], ["O", 0.3712, 0.6063, 0.6225], ["Zr", 0.5022, 0.3174, 0.8127], ["Zr", 0.185, 0.3408, 0.3447], ["N", 0.6235, 0.5075, 0.4039], ["O", 0.4411, 0.8289, 0.3817], ["O", 0.1669, 0.0097, 0.3562], ["O", 0.7742, 0.0392, 0.5849], ["O", 0.7981, 0.6147, 0.4826], ["O", 0.6112, 0.7441, 0.3829], ["N", 0.0385, 0.1704, 0.5102], ["N", 0.0476, 0.8171, 0.5333], ["O", 0.3982, 0.1312, 0.4265], ["O", 0.4136, 0.3427, 0.4815], ["Zr", 0.4468, 0.9012, 0.3012], ["Zr", 0.0185, 0.5124, 0.4053], ["O", 0.3659, 0.9749, 0.3482], ["Zr", 0.8177, 0.6014, 0.405], ["O", 0.0912, 0.0968, 0.7628], ["Zr", 0.1621, 0.5076, 0.7812], ["O", 0.1167, 0.4752, 0.3484], ["Zr", 0.5512, 0.6279, 0.6559], ["O", 0.6798, 0.4852, 0.835], ["Zr", 0.7532, 0.268, 0.451], ["O", 0.5841, 0.0149, 0.6766], ["O", 0.0116, 0.6659, 0.373], ["Zr", 0.038, 0.9849, 0.5126], ["O", 0.2117, 0.2568, 0.6853], ["O", 0.3542, 0.749, 0.4782], ["Zr", 0.4352, 0.1687, 0.5073], ["N", 0.254, 0.5467, 0.8516], ["Zr", 0.2044, 0.7929, 0.5132], ["Zr", 0.2399, 0.3072, 0.5112], ["O", 0.1856, 0.2867, 0.4286], ["Zr", 0.4936, 0.491, 0.3512], ["O", 0.5371, 0.6322, 0.4835], ["N", 0.8207, 0.9335, 0.6748], ["N", 0.0199, 0.1662, 0.3467], ["Zr", 0.7833, 0.0892, 0.677], ["O", 0.0233, 0.3745, 0.4539], ["O", 0.0177, 0.8416, 0.3027], ["Zr", 0.6374, 0.0224, 0.5256], ["O", 0.912, 0.6878, 0.7741], ["O", 0.4767, 0.0179, 0.2432], ["Zr", 0.411, 0.9547, 0.4256], ["O", 0.861, 0.7896, 0.3958], ["O", 0.4328, 0.2543, 0.5791], ["Zr", 0.8211, 0.0974, 0.3288], ["O", 0.401, 0.258, 0.744], ["O", 0.6638, 0.317, 0.773], ["O", 0.5478, 0.7634, 0.697], ["Zr", 0.8784, 0.6876, 0.6907], ["O", 0.9746, 0.1907, 0.6527], ["Zr", 0.4153, 0.7249, 0.8457], ["O", 0.052, 0.0359, 0.4313], ["O", 0.2161, 0.8449, 0.4275], ["Zr", 0.6379, 0.7867, 0.3067], ["Zr", 0.6399, 0.3397, 0.5884], ["N", 0.2292, 0.6618, 0.5626], ["Zr", 0.2432, 0.2941, 0.7698], ["N", 0.0184, 0.8763, 0.6975], ["Zr", 0.7334, 0.8363, 0.4486], ["N", 0.8334, 0.4383, 0.4124], ["O", 0.8405, 0.7336, 0.6122], ["N", 0.1144, 0.5025, 0.6757], ["N", 0.0034, 0.9961, 0.5939], ["O", 0.8133, 0.1919, 0.508], ["Zr", 0.4429, 0.6925, 0.4273], ["O", 0.3425, 0.8271, 0.6743], ["N", 0.8465, 0.214, 0.2668], ["O", 0.5451, 0.6999, 0.8845], ["O", 0.8446, 0.5046, 0.7046], ["O", 0.2514, 0.8801, 0.5951], ["Zr", 0.7292, 0.8544, 0.749], ["O", 0.5878, 0.0971, 0.4573], ["O", 0.3653, 0.9736, 0.506], ["Zr", 0.9558, 0.2049, 0.5712], ["Zr", 0.1253, 0.4969, 0.5209], ["O", 0.6555, 0.5103, 0.5656], ["Zr", 0.4667, 0.8562, 0.7337], ["O", 0.5667, 0.8271, 0.7934], ["N", 0.7732, 0.262, 0.6646], ["O", 0.2846, 0.4643, 0.7382], ["O", 0.1864, 0.9304, 0.8159], ["O", 0.7036, 0.6709, 0.7068], ["O", 0.8331, 0.9958, 0.4083], ["Zr", 0.437, 0.7058, 0.5493], ["O", 0.5864, 0.3345, 0.6636], ["Zr", 0.4348, 0.9816, 0.6209], ["N", 0.6049, 0.873, 0.482], ["Zr", 0.1653, 0.8353, 0.3492], ["O", 0.4263, 0.4399, 0.6549], ["N", 0.8729, 0.9086, 0.8027], ["N", 0.3618, 0.5483, 0.3698], ["Zr", 0.8341, 0.4948, 0.7833], ["Zr", 0.2412, 0.4338, 0.6557], ["O", 0.4587, 0.7413, 0.2776], ["H", 0.7734, 0.2097, 0.2461], ["H", 0.9509, 0.7679, 0.2861], ["H", 0.9269, 0.2914, 0.2552], ["H", 0.4721, 0.0904, 0.232], ["H", 0.6821, 0.555, 0.8535], ["H", 0.9041, 0.2063, 0.8935], ["H", 0.6318, 0.7633, 0.879], ["H", 0.2459, 0.477, 0.876]]}, "structure_after_r2scan": {"lattice_angstrom": [[12.271, 0.0, 0.0], [-6.135, 10.627, 0.0], [0.0, 0.0, 25.201]], "sites_fractional": [["Mo", 0.1247, 0.6513, 0.0737], ["Te", 0.778, 0.3179, 0.9993], ["Te", 0.7752, 0.3197, 0.1462], ["Mo", 0.2641, 0.9706, 0.0734], ["Te", 0.946, 0.6527, 0.0069], ["Te", 0.944, 0.6513, 0.1394], ["Mo", 0.1264, 0.1515, 0.0736], ["Te", 0.7787, 0.8188, 0.9994], ["Te", 0.7764, 0.8172, 0.147], ["Mo", 0.2624, 0.4695, 0.0744], ["Te", 0.9467, 0.1537, 0.0089], ["Te", 0.9467, 0.1521, 0.1401], ["Mo", 0.444, 0.8305, 0.0735], ["Te", 0.1103, 0.4842, 0.9999], ["Te", 0.1107, 0.4853, 0.1484], ["Mo", 0.4445, 0.3323, 0.0721], ["Te", 0.1115, 0.9847, 0.9994], ["Te", 0.1115, 0.9844, 0.1477], ["Mo", 0.6228, 0.6512, 0.0726], ["Te", 0.2766, 0.3185, 0.999], ["Te", 0.2795, 0.3178, 0.1478], ["Mo", 0.7666, 0.9725, 0.0732], ["Te", 0.4396, 0.6489, 0.0079], ["Te", 0.4435, 0.65, 0.1399], ["Mo", 0.6233, 0.1511, 0.0728], ["Te", 0.2775, 0.8171, 0.9995], ["Te", 0.2783, 0.818, 0.1477], ["Mo", 0.7645, 0.4731, 0.0722], ["Te", 0.4433, 0.1503, 0.0062], ["Te", 0.4436, 0.1531, 0.1377], ["Mo", 0.9449, 0.8316, 0.0735], ["Te", 0.6107, 0.4859, 0.9981], ["Te", 0.6107, 0.4851, 0.1463], ["Mo", 0.9444, 0.3324, 0.0743], ["Te", 0.6113, 0.9837, 0.9992], ["Te", 0.6128, 0.9845, 0.1464], ["O", 0.3027, 0.508, 0.493], ["N", 0.8002, 0.0599, 0.7544], ["O", 0.9111, 0.1326, 0.8747], ["O", 0.8477, 0.8827, 0.5098], ["Zr", 0.8143, 0.8846, 0.5965], ["O", 0.4922, 0.0218, 0.766], ["Zr", 0.9373, 0.4383, 0.6478], ["O", 0.2568, 0.7661, 0.3004], ["O", 0.407, 0.8703, 0.87], ["O", 0.8409, 0.46, 0.5828], ["O", 0.9965, 0.3847, 0.5758], ["O", 0.2488, 0.4576, 0.2754], ["N", 0.0289, 0.6726, 0.6309], ["Zr", 0.2058, 0.6858, 0.6403], ["Zr", 0.604, 0.5015, 0.4887], ["Zr", 0.3019, 0.6186, 0.3133], ["Zr", 0.384, 0.9944, 0.8294], ["O", 0.636, 0.3284, 0.4987], ["Zr", 0.39, 0.2437, 0.6566], ["O", 0.0003, 0.4899, 0.7936], ["Zr", 0.1033, 0.886, 0.6149], ["O", 0.607, 0.6083, 0.2938], ["O", 0.5791, 0.1345, 0.5695], ["O", 0.3362, 0.2966, 0.3429], ["O", 0.4432, 0.1053, 0.6709], ["O", 0.465, 0.172, 0.8532], ["Zr", 0.891, 0.6374, 0.5565], ["O", 0.2225, 0.0708, 0.6431], ["O", 0.6248, 0.7344, 0.5886], ["O", 0.5134, 0.886, 0.5754], ["O", 0.833, 0.2051, 0.3944], ["O", 0.1921, 0.3594, 0.5755], ["Zr", 0.2604, 0.1565, 0.4037], ["Zr", 0.9507, 0.1113, 0.8027], ["Zr", 0.9891, 0.1884, 0.432], ["Zr", 0.976, 0.9535, 0.3555], ["O", 0.2468, 0.1289, 0.4953], ["O", 0.6347, 0.9612, 0.3274], ["O", 0.826, 0.9248, 0.3052], ["Zr", 0.0626, 0.0755, 0.6716], ["O", 0.0745, 0.6056, 0.4881], ["O", 0.3312, 0.7122, 0.7719], ["O", 0.1036, 0.3094, 0.7903], ["O", 0.3794, 0.3571, 0.8274], ["Zr", 0.6171, 0.2001, 0.7092], ["Zr", 0.0436, 0.8961, 0.777], ["O", 0.3894, 0.6093, 0.6217], ["Zr", 0.517, 0.3231, 0.8117], ["Zr", 0.1954, 0.3492, 0.3402], ["N", 0.631, 0.509, 0.4047], ["O", 0.4042, 0.7673, 0.3775], ["O", 0.1793, 0.0052, 0.3567], ["O", 0.7844, 0.041, 0.5837], ["O", 0.8125, 0.6202, 0.4824], ["O", 0.6101, 0.7383, 0.3854], ["N", 0.0479, 0.1713, 0.5082], ["N", 0.0604, 0.824, 0.5317], ["O", 0.4175, 0.1666, 0.423], ["O", 0.4289, 0.3585, 0.4876], ["Zr", 0.4583, 0.9099, 0.3016], ["Zr", 0.0326, 0.5244, 0.4121], ["O", 0.3959, 0.9716, 0.3604], ["Zr", 0.826, 0.6068, 0.4047], ["O", 0.1069, 0.1013, 0.7597], ["Zr", 0.178, 0.5113, 0.7802], ["O", 0.1385, 0.4943, 0.3572], ["Zr", 0.5651, 0.6285, 0.6548], ["O", 0.6943, 0.4931, 0.832], ["Zr", 0.7611, 0.273, 0.4496], ["O", 0.5988, 0.018, 0.6759], ["O", 0.0221, 0.674, 0.3773], ["Zr", 0.0452, 0.9878, 0.5088], ["O", 0.2249, 0.261, 0.6809], ["O", 0.3619, 0.7438, 0.4791], ["Zr", 0.4478, 0.1688, 0.5003], ["N", 0.2709, 0.5512, 0.8504], ["Zr", 0.2141, 0.7931, 0.514], ["Zr", 0.2499, 0.3099, 0.5059], ["O", 0.1965, 0.291, 0.4256], ["Zr", 0.5032, 0.478, 0.3473], ["O", 0.5566, 0.6467, 0.4877], ["N", 0.8388, 0.9399, 0.6733], ["N", 0.0258, 0.1714, 0.3453], ["Zr", 0.7973, 0.0934, 0.6762], ["O", 0.0341, 0.3795, 0.4571], ["O", 0.024, 0.8403, 0.3051], ["Zr", 0.6495, 0.0324, 0.5261], ["O", 0.9291, 0.6932, 0.7719], ["O", 0.4845, 0.0328, 0.2473], ["Zr", 0.4364, 0.9199, 0.4325], ["O", 0.861, 0.7926, 0.3955], ["O", 0.4438, 0.2465, 0.5774], ["Zr", 0.8244, 0.0986, 0.3294], ["O", 0.4153, 0.2614, 0.7423], ["O", 0.6777, 0.3206, 0.7722], ["O", 0.5651, 0.7676, 0.6959], ["Zr", 0.8931, 0.69, 0.6886], ["O", 0.9889, 0.1954, 0.6498], ["Zr", 0.4334, 0.7293, 0.8475], ["O", 0.059, 0.0384, 0.428], ["O", 0.2321, 0.8309, 0.4303], ["Zr", 0.6413, 0.7828, 0.3095], ["Zr", 0.6492, 0.3405, 0.5865], ["N", 0.2464, 0.6636, 0.5641], ["Zr", 0.2596, 0.298, 0.7666], ["N", 0.0331, 0.8796, 0.6954], ["Zr", 0.7307, 0.8437, 0.4471], ["N", 0.8458, 0.4449, 0.4132], ["O", 0.8626, 0.7417, 0.6096], ["N", 0.13, 0.5069, 0.6744], ["N", 0.0166, 0.0022, 0.5914], ["O", 0.8224, 0.1946, 0.5065], ["Zr", 0.4332, 0.6548, 0.4305], ["O", 0.3597, 0.8295, 0.6741], ["N", 0.8235, 0.2026, 0.2661], ["O", 0.5588, 0.7122, 0.8926], ["O", 0.8557, 0.5078, 0.7039], ["O", 0.2632, 0.8815, 0.5952], ["Zr", 0.7466, 0.8591, 0.748], ["O", 0.5897, 0.1067, 0.4586], ["O", 0.3777, 0.9726, 0.5037], ["Zr", 0.9634, 0.2064, 0.5687], ["Zr", 0.14, 0.4956, 0.525], ["O", 0.6691, 0.5155, 0.5666], ["Zr", 0.4838, 0.8578, 0.7338], ["O", 0.5825, 0.8256, 0.7935], ["N", 0.7891, 0.2647, 0.6681], ["O", 0.3007, 0.4686, 0.7349], ["O", 0.2062, 0.9369, 0.8126], ["O", 0.7195, 0.6736, 0.7036], ["O", 0.8411, 0.0022, 0.4082], ["Zr", 0.4511, 0.7105, 0.5507], ["O", 0.5974, 0.3319, 0.6622], ["Zr", 0.4473, 0.9836, 0.621], ["N", 0.5987, 0.8906, 0.4714], ["Zr", 0.1813, 0.838, 0.3537], ["O", 0.4398, 0.4401, 0.6517], ["N", 0.8921, 0.9146, 0.8], ["N", 0.3738, 0.5288, 0.3686], ["Zr", 0.849, 0.4981, 0.7825], ["Zr", 0.2548, 0.4372, 0.6534], ["O", 0.4728, 0.751, 0.2768], ["H", 0.745, 0.1846, 0.2457], ["H", 0.9601, 0.7672, 0.2869], ["H", 0.895, 0.2862, 0.253], ["H", 0.4716, 0.1, 0.2352], ["H", 0.6985, 0.5634, 0.851], ["H", 0.9237, 0.1792, 0.9068], ["H", 0.6477, 0.7717, 0.8915], ["H", 0.2557, 0.4855, 0.8784]]}, "definitions": "The barrier for holes is the channel's valence edge less the insulator's, and that for electrons is the insulator's conduction edge less the channel's. By our own rule, the glass's valence edge passes over one filled level for every 20 anions, which in oxides usually puts it 0.2 to 0.7 eV under the highest, and with nitrogen can put it further. Its conduction edge passes over up to as many empty levels that are spread over fewer than ten atoms.", "run_times": ["r²SCAN and HSE06 on the channel in our DFT code, 2 runs (3 to 12 atoms): 17 to 235 s each on 16 vCPUs (AMD EPYC, Intel Xeon).", "melt, quench and vibrations of the glass with PET-MAD, 6 runs (101 atoms): 2,112 to 2,162 s each on 4 vCPUs (AMD EPYC).", "r²SCAN relaxation of the glass in our DFT code, 6 runs (101 atoms): 88 to 740 s each on 16 vCPUs (AMD EPYC).", "levels of the glass in our DFT code, once with HSE06 and twice with dielectric-dependent PBE0, 6 runs (101 atoms): 194 to 850 s each on 16 vCPUs (AMD EPYC, Intel Xeon).", "melt and quench of the film with PET-MAD, 16 runs (150 atoms): 984 to 2,582 s each on 4 vCPUs (AMD EPYC, Intel Xeon).", "relaxation of the sheet on the film with PET-MAD and D3, 16 runs (186 atoms): 273 to 672 s each on 4 vCPUs (AMD EPYC, Intel Xeon).", "r²SCAN+rVV10 relaxation of the stack in our DFT code, 16 runs (186 atoms): 106 to 257 s each on 16 vCPUs (AMD EPYC, Intel Xeon)."]}